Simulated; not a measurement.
{"formula": "GdVO3", "space_group": "P-1", "property": "lattice thermal conductivity", "of": {"temperature_K": 300}, "method": {"name": "harmonic phonons by finite displacements in r²SCAN+U", "program": "Our DFT code for the forces and phonopy 4.13 for the interpolation, with our own scripts for the force constants and sums", "known_error": "In our tests of r²SCAN, 11 of 136 crystals with a measured structure had an imaginary mode, and in 7 crystals whose lowest mode was at 20i to 73i cm⁻¹, VASP's lay within 9 cm⁻¹ of it."}, "notes": ["Wavevectors q are in the reciprocal axes of the conventional cell.", "The remaining notes are on the crystal's structure and ground state.", "In our tests on oxides, the gap in r²SCAN with a U missed measured ones by 0.5 eV on average, and was about as often too wide as too narrow.", "r²SCAN+U can choose the wrong magnetic order, or give one to a crystal that really has none.", "With a U, an order of the d orbitals can distort a crystal far more than it really does."], "caution": "Some of these results are doubtful; see the notes after them.", "structure": {"cell": {"a": 5.391, "b": 5.445, "c": 5.753, "alpha": 117.46, "beta": 90.48, "gamma": 118.72}, "sites": [["Gd", "2i", 0.135, 0.2639, 0.3966], ["V", "2i", 0.338, 0.6882, 0.0302], ["O", "2i", 0.0626, 0.7679, 0.2317], ["O", "2i", 0.2886, 0.814, 0.768], ["O", "2i", 0.466, 0.5248, 0.2322]], "relaxed_in": "r²SCAN+U (U = 1 eV on V)", "starting_structure": "a calculated one from the Open Quantum Materials Database"}, "values": {"conductivity_W_per_m_K": null}, "ground_state": {"method": "r²SCAN+U", "program": "our DFT code", "energy_above_hull_meV_per_atom": 163, "magnetic_order": "ferrimagnetic", "kind_of_order_is_decided_in_this_method": false}, "notes_on_the_results": {"notes": ["No conductivity was calculated, since the Boltzmann equation needs every phonon to be real.", "There are imaginary modes at 1 of the 8 wavevectors that were calculated. The lowest calculated mode is 16i cm⁻¹ at q = (1/2, 1/2, 0). It has 70% of its kinetic energy on Gd and 23% on O. O moves furthest. So the crystal would probably distort at 0 K, unless zero-point motion prevents it. Heat can make such a structure stable, which harmonic phonons can't show.", "Its d or f orbitals are ordered, and how its modes split depends on which of their states the search found.", "The remaining notes are on the crystal's structure and ground state.", "The crystal's relaxation began in space group R-3 with 10 atoms in the primitive cell, and didn't keep that symmetry.", "The crystal lies 163 meV per atom above another structure of this formula, one from the Materials Project in space group Pnma.", "The magnetic order is undecided, since the lowest states are too close to rank with confidence.", "The gap depends on the order: in r²SCAN+U and on the same k-points, another state, with opposed spins and no net moment, has a gap that is 0.20 eV wider."]}, "run_times": {"this_property": ["Our DFT code, r²SCAN+U single point, 66 runs (spin-polarised): from 38 s (20 atoms, 108 k-points) to 3.3 min (40 atoms, 54 k-points) on 16 vCPUs (AMD EPYC), summing to 2.1 h.", "Our DFT code, r²SCAN+U single point, 79 runs (spin-polarised): from 43 s (20 atoms, 108 k-points) to 2.5 min (40 atoms, 54 k-points) on 16 vCPUs (AMD EPYC), summing to 2.2 h.", "Our DFT code, PBEsol+U single point, 4 runs (20 atoms, spin-polarised): from 16 s (24 k-points, light settings) to 30 s (36 k-points) on 4 vCPUs (AMD EPYC), summing to 93 s.", "Our DFT code, PBEsol+U single point, 2 runs (spin-polarised): 13 s (10 atoms, 7×7×7 k-mesh) and 44 s (20 atoms, 168 k-points) on 16 vCPUs (AMD EPYC).", "Our DFT code, PBEsol+U search for the lowest filling of the orbitals, 2 runs (20 atoms, 12 k-points, spin-polarised, light settings): 18 s to 2.2 min each on 4 vCPUs (AMD EPYC).", "Our DFT code, PBEsol+U relaxation (20 atoms, 36 k-points, spin-polarised, 9 steps): 25 s on 16 vCPUs (AMD EPYC).", "Our DFT code, PBEsol+U single point with band energies, 3 runs (10 atoms, 7×7×7 k-mesh, spin-polarised): from 14 s (bands at 15 k-points) to 22 s (bands at 53 k-points) on 16 vCPUs (AMD EPYC), summing to 57 s.", "Our DFT code, PBEsol+U DFPT permittivity and Born charges with their ground state (10 atoms, 210 k-points, further k-points of its own for the field's response, spin-polarised): 1.8 min on 16 vCPUs (AMD EPYC).", "phonopy, phonon spectrum and thermal properties from given force constants (10 atoms): 5 s on 4 vCPUs (Intel Xeon).", "phonopy, phonon density of states from given force constants (10 atoms): 3 s on 4 vCPUs (Intel Xeon).", "Together these used 71 vCPU-hours."]}}